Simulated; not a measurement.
{"formula": "GaSe", "space_group": "C2/m", "property": "point defect", "of": {"defect": "P on Se's site", "site": ["Se", "4i", 0.3438, 0, 0.3202]}, "method": {"name": "DD-RSH-CAM supercell at one k-point, with the atoms held where r²SCAN+rVV10 left them after a search in PBEsol, and corrected for its size", "program": "VASP 6.6.1, with our DFT code for the band gap and the permittivities, and pydefect 0.10.1 for the correction", "known_error": "Four deep acceptors' levels were 0.4 to 1.2 eV deeper than measured."}, "notes": ["Only the nearest neighbours are listed, so longer bonds may be left out.", "The remaining notes are on the crystal's structure and ground state.", "The gap in r²SCAN+rVV10 is typically 20 to 30% too narrow, by our tests."], "caution": "Some of these results are doubtful; see the notes after them.", "structure": {"cell": {"a": 16.601, "b": 3.757, "c": 9.818, "beta": 104.74}, "sites": [["Ga", "4i", 0.0665, 0, 0.0876], ["Ga", "4i", 0.2539, 0, 0.699], ["Ga", "4i", 0.3623, 0, 0.5754], ["Se", "4i", 0.0441, 0, 0.3296], ["Se", "4i", 0.3438, 0, 0.3202], ["Se", "4i", 0.3423, 0, 0.9418]], "relaxed_in": "r²SCAN+rVV10", "starting_structure": "a calculated one from the Alexandria database"}, "values": {"host_band_gap_eV": 2.52, "stable_charges": [0, -1], "further_charges_may_be_stable": true, "transition_levels": [{"charges": "0/-1", "above_valence_band_eV": 0.7, "below_conduction_band_eV": 1.82}]}, "ground_state": {"method": "r²SCAN+rVV10", "program": "our DFT code", "energy_above_hull_meV_per_atom": 17, "magnetic_order": "none"}, "notes_on_the_results": {"notes": ["Charges from +1 to −1 were calculated, in a supercell of 48 atoms whose images lie 10.0 Å apart. There, at one mean-value k-point, away from Γ, VASP relaxed eleven defect structures with PBEsol, and then, with r²SCAN+rVV10, the best at each charge that the defect held. A relaxation stops, often at its first step in the second functional, once it is predicted to gain under 4 meV more in the first or 8 meV in the second, and that gain is counted. One that runs out of steps may have up to 50 meV left. The size correction (after Kumagai and Oba) uses a static permittivity of 6.2 to 11.2 by axis. Of three sites it is on the one that is lowest at a charge of −1, by 0.12 and 0.13 eV in PBEsol. Its other charges were started only there, and on another site its levels may differ.", "VASP then ran DD-RSH-CAM on three of the defect's structures and on the perfect cell, with the atoms held. Those are the states that were stable in r²SCAN or might become so, and the hybrid hasn't tested any other charge. The valence-band top is the perfect cell's highest level, moved by r²SCAN's step from its k-point to the true top, and the gap of 2.5 eV is DD-RSH-CAM's by our DFT code. DD-RSH-CAM's share of exact exchange falls from 100% at short range to 14% at long range, which is the inverse of the crystal's electronic permittivity, and is half way between at 0.4 Å.", "A charge of +1 isn't counted, since its last carriers may belong to the host, and stay near the defect only in so small a cell. But it may be a real state of the defect.", "As the Fermi level rises through the gap, the defect's charge seems to go from +1 to 0, then −1. (+1/0) isn't settled, and came out 0.17 eV above the valence-band top and 2.35 eV below the conduction-band bottom. (0/−1) lies 0.70 eV above the valence-band top and 1.82 eV below the conduction-band bottom.", "Counting from the valence-band top, the study from r²SCAN+rVV10's energies, in HSE06's gap of 2.2 eV, has (0/−1) at 0.48 eV. That puts (0/−1) 1.68 eV below HSE06's conduction-band bottom.", "At a charge of −1, it has 3 Ga at 2.33 Å, where Se had 3 Ga at 2.45 Å. At a charge of 0, with one unpaired electron and 40% of the atoms' spin on one P, it has 3 Ga at 2.32 Å, where Se had 3 Ga at 2.45 Å. At a charge of +1, it has 3 Ga at 2.30 Å, where Se had 3 Ga at 2.45 Å, and lies 0.4 Å off the site.", "The remaining notes are on the crystal's structure and ground state.", "The crystal lies 17 meV per atom above another structure of this formula, a measured one (COD 2105478) in space group P-6m2."]}, "run_times": {"this_property": ["Our DFT code, r²SCAN DFPT permittivity and Born charges with their ground state (12 atoms, 60 k-points, further k-points of its own for the field's response): 51 s on 16 vCPUs (AMD EPYC).", "Our DFT code, RPA@r²SCAN dielectric matrix at one q-point with its ground state (12 atoms, 3 k-points, 1,235 empty bands, 150 eV screening cutoff): 38 s on 16 vCPUs (Intel Xeon).", "Our DFT code, DD-RSH-CAM single point (12 atoms, 36 k-points): 1.7 min on 16 vCPUs (Intel Xeon).", "Our DFT code, DD-RSH-CAM's screened stand-in single point with band energies (12 atoms, 36 k-points, bands at 3 k-points): 2.3 min on 16 vCPUs (Intel Xeon).", "Our DFT code, r²SCAN single point, 2 runs (12 atoms): 20 s (36 k-points) and 36 s (144 k-points) on 4 vCPUs (AMD EPYC).", "Our DFT code, r²SCAN single point with band energies (12 atoms, 36 k-points, bands at 61 k-points): 8 s on 16 vCPUs (AMD EPYC).", "Our DFT code, r²SCAN single point with band energies (12 atoms, 36 k-points, bands at 5 k-points): 16 s on 4 vCPUs (AMD EPYC).", "Our DFT code, HSE06 single point with band energies (12 atoms, 36 k-points, bands at 3 k-points): 1.9 min on 16 vCPUs (Intel Xeon).", "Our DFT code, r²SCAN single point with band energies (12 atoms, 60 k-points, bands at 4 k-points): 12 s on 4 vCPUs (Intel Xeon).", "Our DFT code, r²SCAN DFPT Γ-point phonons, permittivity and Born charges with their ground state (12 atoms, 60 k-points, further k-points of its own for the field's response): 95 s on 16 vCPUs (Intel Xeon).", "pydefect, finite-size charge corrections, 12 runs: 2 to 3 s each on 4 vCPUs (Intel Xeon), summing to 26 s.", "Its runs, timed or not, include those on the perfect crystal, and the semilocal search for the defect's structures."]}}